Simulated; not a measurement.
{"formula": "Cu3MoO5(SO4)", "space_group": "Pnma", "property": "magnetic ground state among collinear orders", "method": {"name": "r²SCAN+U (U = 3 eV on Cu and 2.7 eV on Mo)", "program": "dft", "known_error": "It can choose the wrong order, or give one to a crystal that really has none, and on three antiferromagnets of divalent Cu in our tests, r²SCAN with a U made the strongest coupling 1.3 to 1.9 times the measured one. Its competing phases and elements may have used any of our builds. Put on one zero, their energies agreed within 0.13 meV per atom in nine of ten, but about one magnetic run in fifty ended in another state."}, "notes": ["The moments are spins alone, and a site's is that within a sphere whose radius is about 0.4 of its atom's shortest bond.", "A label such as Cu1 counts that element's sites, in the structure's order.", "In our tests on ten oxides and oxychlorides of divalent Cu, the gap in r²SCAN with a U missed measured ones by 0.4 eV on average, and was from 1.0 too narrow to 0.4 too wide."], "caution": "Some of these results are doubtful; see the notes after them.", "values": {"magnetic_order": "antiferromagnetic", "kind_of_order_is_decided_in_this_method": false, "net_moment_μB_per_formula_unit": 0.0, "site_moments_μB": {"Cu1": [0.71, -0.71], "Cu2": [0.71, -0.71], "Cu3": [0.74, -0.74], "O2": [0.18, -0.18], "O3": [0.04, -0.04], "O6": [0.05, -0.05], "O7": [0.03, -0.03]}, "list_of_orders": [{"order": "the ground state's order (spins opposed in half of the Cu1–Cu2 pairs at 3.03 Å, none of the Cu2–Cu3 pairs at 3.16 Å, all of the Cu2–Cu2 pairs at 4.36 Å and all of the Cu3–Cu3 pairs at 4.45 Å)", "energy_meV_per_magnetic_atom": -3.7}, {"order": "spins opposed in half of the Cu1–Cu2 pairs at 3.03 Å, none of the Cu2–Cu3 pairs at 3.16 Å, all of the Cu2–Cu2 pairs at 4.36 Å and none of the Cu3–Cu3 pairs at 4.45 Å", "energy_meV_per_magnetic_atom": -3.4}, {"order": "spins opposed in half of the Cu1–Cu2 pairs at 3.03 Å, none of the Cu2–Cu3 pairs at 3.16 Å, none of the Cu2–Cu2 pairs at 4.36 Å and none of the Cu3–Cu3 pairs at 4.45 Å", "energy_meV_per_magnetic_atom": -3.3}, {"order": "parallel spins", "energy_meV_per_magnetic_atom": 0}, {"order": "spins opposed in all of the Cu1–Cu2 pairs at 3.03 Å, all of the Cu2–Cu3 pairs at 3.16 Å, all of the Cu2–Cu2 pairs at 4.36 Å and none of the Cu3–Cu3 pairs at 4.45 Å", "energy_meV_per_magnetic_atom": 3.5}]}, "structure": {"cell": {"a": 7.439, "b": 6.843, "c": 13.439}, "sites": [["Cu", "4a", 0, 0, 0], ["Cu", "4c", 0.1542, 0.25, 0.1657], ["Cu", "4c", 0.3298, 0.25, 0.9514], ["Mo", "4c", 0.2444, 0.25, 0.6953], ["S", "4c", 0.1714, 0.25, 0.4075], ["O", "4c", 0.0388, 0.25, 0.6308], ["O", "4c", 0.1052, 0.25, 0.0254], ["O", "4c", 0.1947, 0.25, 0.8217], ["O", "4c", 0.2354, 0.25, 0.3037], ["O", "4c", 0.4729, 0.25, 0.0866], ["O", "8d", 0.1331, 0.5337, 0.1639], ["O", "8d", 0.2426, 0.0746, 0.4591]], "relaxed_in": "r²SCAN+U (U = 3 eV on Cu and 2.7 eV on Mo)", "starting_structure": "a calculated one from the Materials Project"}, "ground_state": {"method": "r²SCAN+U", "program": "dft", "energy_above_hull_meV_per_atom": 0}, "notes_on_the_results": {"notes": ["By their coarse meshes of k-points, the list's energies can be several meV off.", "The magnetic order is undecided, since the lowest states are too close to rank with confidence. One of them has a net moment of 2.0 μB per formula unit, and the values are for another. Spins are opposed in half of the Cu1–Cu2 pairs at 3.03 Å and in half of the Cu1–Cu3 pairs at 3.06 Å.", "This is the lowest state found from 62 collinear starts. The list's distances and energies, per Cu, are from rougher runs with fewer k-points, on the structure relaxed from parallel spins. With the full k-points, and relaxed only where that promised a gain, this state lies 3.7 meV per Cu below parallel spins. Relaxing this order promised next to no gain, so its structure is the one to which the parallel start relaxed. The list leaves out further states, from −3.3 up.", "The electrons with a U may settle in several states, and this is the lowest that a search found in this cell."]}}